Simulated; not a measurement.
{"formula": "SrCu(HF2)F4", "space_group": "P-1", "property": "band gap", "method": {"name": "HSE06, without phonons or spin–orbit coupling, but for the values that name the coupling", "program": "dft", "known_error": "In our one test on a compound with trivalent Cu, Ag or Au, the mixed-valent AgO, HSE06's gap was a few tenths of an eV narrower than the measured one, though it often overstates other metals' gaps between d levels."}, "notes": ["If this gap lies between the filled and the empty d levels of Cu, HSE06 may overstate it, since in pyrite it sets such levels over 1 eV farther apart than GW does (Zhang and Jiang, 2021, Front. Chem. 9, 747972).", "Coordinates of k are in the reciprocal axes of the conventional cell."], "values": {"band_gap_eV": 3.92, "gap_type": "indirect", "valence_top_at": "zone-boundary point k = (0, 0.5, −0.5)", "conduction_bottom_at": "zone-boundary point k = (0.5, 0.5, −0.5)", "least_direct_gap_eV": 4.0, "least_direct_gap_at": "zone-boundary point k = (0.5, 0.5, −0.5)", "band_gap_with_spin_orbit_eV": 3.91}, "structure": {"cell": {"a": 4.344, "b": 4.887, "c": 5.69, "alpha": 96.74, "beta": 112.47, "gamma": 89.71}, "sites": [["Sr", "1a", 0, 0, 0], ["Cu", "1g", 0, 0.5, 0.5], ["H", "1e", 0.5, 0.5, 0], ["F", "2i", 0.1184, 0.6111, 0.2634], ["F", "2i", 0.1951, 0.1914, 0.4686], ["F", "2i", 0.4595, 0.7137, 0.9321]], "relaxed_in": "r²SCAN", "starting_structure": "a calculated one from the Alexandria database"}, "ground_state": {"method": "r²SCAN", "program": "dft", "energy_above_hull_meV_per_atom": 39, "band_gap_eV": 1.85, "magnetic_order": "none"}, "notes_on_the_results": {"notes": ["The gap with spin–orbit coupling is HSE06's, less the 0.01 eV that the coupling takes from the gap in r²SCAN on this structure.", "In hindsight, the test on AgO probably shows no error of HSE06's."]}, "run_times": {"this_property": ["HSE06 single point with band energies (9 atoms, 96 k-points, bands at 5 k-points): 10 s on 16 vCPUs (Intel Xeon).", "r²SCAN+SOC single point with band energies (9 atoms, 96 k-points, with a search for the band edges over many further k-points): 15 s on 16 vCPUs (Intel Xeon).", "Together these used 6.7 vCPU-minutes.", "Of these, the runs added for a study of the band edges with spin–orbit coupling (methods run: r²SCAN+SOC) used 4.0 vCPU-minutes.", "A calculation may also rest on runs that weren't added for it."]}}